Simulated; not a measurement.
{"formula": "BaSrSb", "space_group": "F-43m", "property": "optical response and colour of a metal", "method": {"name": "r²SCAN+rVV10", "program": "dft", "known_error": "In our tests on 21 metals, its reflectance near 633 nm missed the measured one by 4 percentage points in the median, but by 19 to 28 in copper, TiN and AuAl₂, and in an earlier test by 38 in VN."}, "notes": ["The spectrum is that of independent particles, without local fields or spin–orbit coupling. The free electrons' damping isn't calculated, but taken as 0.1 eV. The transitions between bands are smeared by 0.1 eV, and their lifetimes, which would smooth peaks and dips, are left out.", "A reflectance is a flat surface's at normal incidence, and the colour is that of its mirror reflection in daylight. They and ε are means over polarisations. The film is free-standing and has that mean ε, and the sunlight is AM1.5G. The sphere is far smaller than the wavelength, and a value for a range is a mean over photon energy. The dip is the lowest clear local minimum from 390 to 750 nm, and its place is only rough.", "The lowest plasmon is taken as the first energy at which ε₁ rises through zero with an ε₂ under 2, or under 5 if that zero is sharp. The strongest peak of energy loss can lie far higher."], "caution": "The crystal's structure or ground state is in some doubt; see the notes after the results.", "values": {"unscreened_plasma_energy_of_free_electrons_eV": 2.74, "lowest_plasmon_eV": 0.88, "interband_onset_eV": 1.04, "width_of_clear_window_above_plasmon_eV": 0.16, "reflectance_percent": {"450 nm": 33, "550 nm": 24, "633 nm": 21, "650 nm": 20}, "permittivity_at_633_nm": {"ε1": 6.9, "ε2": 1.9}, "dip_in_reflectance": {"wavelength_nm": 740, "reflectance_percent": 11}, "interband_ε2": {"0.5 eV": 0.22, "0.75 eV": 0.1, "1 eV": 0.74, "1.25 eV": 4.0, "1.5 eV": 5.1, "2 eV": 2.1, "3 eV": 9.2, "5 eV": 5.7}, "colour_CIELAB": {"L*": 56, "a*": 2, "b*": -12, "C*": 12}, "sunlight_absorbed_by_an_opaque_piece_percent": 71, "daylight_through_a_10_nm_film_percent": 67, "absorption_of_a_small_sphere_in_water_um2_per_um3": {"400 to 700 nm": 6.7, "700 to 1350 nm": 7.2}, "mean_interband_ε2_from_800_to_2500_nm": 2.2}, "structure": {"cell": {"a": 8.006}, "sites": [["Ba", "4a", 0, 0, 0], ["Sr", "4b", 0.5, 0.5, 0.5], ["Sb", "4c", 0.25, 0.25, 0.25]], "relaxed_in": "r²SCAN+rVV10", "starting_structure": "a calculated one from the Open Quantum Materials Database"}, "ground_state": {"method": "r²SCAN+rVV10", "program": "dft", "energy_above_hull_meV_per_atom": 98, "magnetic_order": "none"}, "notes_on_the_results": {"notes": ["With the transitions between bands, the lowest plasmon lies at 0.88 eV, where the mean ε₁ rises through zero and ε₂, with the free electrons' part, is 1.4.", "Up to 8 eV, the mean ε₂ of the transitions between bands has local peaks of 7.0 at 1.4 eV, 12 at 3.4 eV and 6.8 at 4.5 eV. It first reaches 1 at 1.04 eV. It stays under 1 from the plasmon up to 1.04 eV, which is a clear window of 0.16 eV.", "Between 0.5 and 5 eV, a small sphere of it in water absorbs with its most prominent peak at 0.77 eV, where its cross-section for each volume is 48 μm² per μm³ and ε is −3.5 + 1.7i. By 5 eV that cross-section has risen further, to 68. The sphere's plasmon needs ε₁ near −3.5 and a small ε₂.", "The remaining notes are on the crystal's structure and ground state.", "The crystal lies 98 meV per atom above another structure of this formula, one from our own calculations in space group I4/mmm."]}, "run_times": {"this_property": ["r²SCAN+rVV10 single point with independent-particle optics (3 atoms, 8×8×8 k-mesh, 62 bands, k·p interpolation between the k-points): 36 s on 4 vCPUs (Intel Xeon)."]}}